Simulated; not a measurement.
{"formula": "Sr2Ir5Ge4", "space_group": "Fmmm", "property": "electric field gradients and quadrupole couplings", "method": {"name": "r²SCAN", "program": "dft", "known_error": "These runs use's own PAW data, which differ from the ground state's."}, "notes": ["The gradients are for atoms at rest. Vzz is the tensor's principal value of largest size. A coupling is the size of eQVzz/h, for the isotope's tabulated quadrupole moment Q (Stone, IAEA, INDC(NDS)-0833, 2021). A site's number counts its element's sites in the structure's order.", "Spin–orbit coupling is left out, which can move the gradients at and beside Ir. In our tests it moved some heavy elements' by next to nothing, and Bi's in Bi₂Se₃ by over half."], "caution": "Some of these results are doubtful; see the notes after them.", "structure": {"cell": {"a": 5.742, "b": 10.064, "c": 14.508}, "sites": [["Sr", "8i", 0, 0, 0.374], ["Ir", "4a", 0, 0, 0], ["Ir", "8e", 0.25, 0.25, 0], ["Ir", "8f", 0.25, 0.25, 0.25], ["Ge", "16m", 0, 0.1627, 0.1279]], "relaxed_in": "r²SCAN", "starting_structure": "a calculated one from the Alexandria database"}, "values": {"sites": {"Sr": {"Vzz_1e21_V_per_m2": 3.97, "asymmetry": 0.92, "isotope": "87Sr", "quadrupole_coupling_size_MHz": 29.3, "highest_NQR_line_MHz": 4.53}, "Ir1": {"Vzz_1e21_V_per_m2": -5.96, "asymmetry": 0.66, "Vzz_axis": "along a", "isotope": "191Ir", "quadrupole_coupling_size_MHz": 118, "highest_NQR_line_MHz": 62.9}, "Ir2": {"Vzz_1e21_V_per_m2": 14.6, "asymmetry": 0.58, "Vzz_axis": "along c", "isotope": "191Ir", "quadrupole_coupling_size_MHz": 287, "highest_NQR_line_MHz": 151}, "Ir3": {"Vzz_1e21_V_per_m2": 15.8, "asymmetry": 0.87, "Vzz_axis": "along b", "isotope": "191Ir", "quadrupole_coupling_size_MHz": 312, "highest_NQR_line_MHz": 174}, "Ge": {"Vzz_1e21_V_per_m2": -9.79, "asymmetry": 0.89, "isotope": "73Ge", "quadrupole_coupling_size_MHz": 46.4, "highest_NQR_line_MHz": 7.21}}}, "ground_state": {"method": "r²SCAN", "program": "dft", "energy_above_hull_meV_per_atom": 67, "magnetic_order": "none"}, "notes_on_the_results": {"notes": ["By Löwdin's projections in the DFT code, Ir1's d orbitals hold 8.09 electrons, and dxy + dx²−y² − (dxz + dyz)/2 − dz² is −0.28, with z along the axis of Vzz; Ir2's d orbitals hold 8.13 electrons, and dxy + dx²−y² − (dxz + dyz)/2 − dz² is −0.04, with z along the axis of Vzz; Ir3's d orbitals hold 8.17 electrons, and dxy + dx²−y² − (dxz + dyz)/2 − dz² is −0.28, with z along the axis of Vzz. These counts move charge from anions to cations, so they compare only between sites with like neighbours, and to about 0.03 electron. A positive imbalance makes Vzz more positive, but uneven p orbitals, which aren't counted, often outweigh it.", "The gradient at Ir1, Ir2 and Ir3 is less sure than the known error says.", "At Sr and Ge, a coarser mesh of k-points may change the gradient by up to a quarter, or by 0.04 × 10²¹ V/m² where it is small.", "Where the asymmetry is near 1, Vzz's sign and axis say little."]}, "run_times": {"this_property": ["r²SCAN single point with electric field gradients (11 atoms, 1,152 k-points): 2.3 min on 4 vCPUs (Intel Xeon).", "r²SCAN single point with electric field gradients on a coarser k-mesh as a check (11 atoms, 480 k-points): 43 s on 4 vCPUs (Intel Xeon).", "r²SCAN single point (11 atoms, 480 k-points): 18 s on 16 vCPUs (AMD EPYC).", "Together these used 17 vCPU-minutes."]}}